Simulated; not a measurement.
{"property": "capture of carriers at a defect's level", "host": "β-Ga₂O₃", "formula": "Ga2O3", "space_group": "C2/m", "defect": "As on a site of O", "symbol": "As_O", "level": "(+1/0)", "lies_on": "site 3 of O's 3 kinds (3 Ga at a mean 1.87 Å in the crystal)", "method": "Every value is calculated by DFT, and not measured, in our plane-wave PAW DFT code. Each is under its method's name: the screened hybrid HSE06; DD-r²SCAN, which is r²SCAN with a share of 1/ε∞ = 0.265 of unscreened exact exchange; the middle-range hybrid HISS; or plain r²SCAN, whose gap is too narrow. The cell has 170 sites, on r²SCAN's lattice, with one mean-value k-point and smooth cutoffs centred on 510 eV (HSE06 and HISS) and 540 eV (DD-r²SCAN and r²SCAN). Each charge's start came from a search of many sites, shapes and spins in r²SCAN and HSE06. HSE06 relaxed those starts. To find two states that a downhill path joins, one charge's structure is then given the other charge and relaxed. Each method relaxed both states at those spins, and followed each along the line through the minima, with closed shells kept unpolarised. Lower electronic states were searched for at both minima's structures, and not at the other points. The points take a looser SCF tolerance than the default, which moved a test's energy by under 0.2 meV. Where the carrier leaves its orbital on the defect, the difference of the two curves is extended as a straight line. Levels have Kumagai and Oba's correction (Phys. Rev. B 89, 195205), and count from that method's own band edges. The ions beyond the cell are added, as a second vibration that a point charge displaces, to the relaxation energies, Huang–Rhys factors, light, barriers and cross-sections. Cross-sections follow Alkauskas, Yan and Van de Walle (Phys. Rev. B 90, 075202), on each method's anharmonic curves. All take HSE06's electron–phonon coupling with the bands within 26 meV of the edge, uncorrected for the cell's charge, and a point charge's Sommerfeld factor at HSE06's harmonic mean mass. That analysis is by our own code. There is no spin–orbit coupling, dispersion term, vibrational entropy or narrowing of the gap by vibrations.", "lab_check": {"result": "This kind missed most of the marks that were set before it was compared with measurements. Only its levels passed. The figures are HSE06's, mostly for Si, Ge and GaN, and no gate oxide or silicon nitride was checked.", "levels": "Passed in HSE06 and DD-r²SCAN, and missed in the other two. 55 of 57 were found, and missed by 0.13 eV on average (10% of the gap), and by up to 0.67. DD-r²SCAN's missed by 0.13, HISS's by 0.18 and r²SCAN's by 0.28. Differences within a host missed by 0.14 eV, which is 90% of their mean size, though those over 0.2 eV had the right sign in 93% of pairs. The only three in oxides (Ga₂O₃ and ZnO) were all about 0.4 eV too shallow (34 to 71% of their depth). HSE06's gaps of GaN and AlN are 8% too narrow, and the other hybrids' 5 to 16% too wide. Oxides' gaps may be further off.", "relaxation_energies": "Missed. 20 were too large by 0.17 eV on average (53% of the measured mean), as an offset and not a factor, and the other hybrids' were larger still. In GaN about 0.07 eV of that comes from how the measured ones are defined. Changes within a host were good to 28%, and those over 0.1 eV had the right sign in 96% of pairs. Ten phonon energies were 37% too low, largely as they leave out the ions beyond the cell.", "light": "Missed. All 16 energies were too low, by 0.45 eV on average (17%; DD-r²SCAN's missed by 12% and HISS's by 11%) and by up to 1.3 in ZnO, though changes over 0.2 eV within a host all had the right sign. Ten widths in GaN were within 11% on average, but their order was unreliable.", "cross_sections": "Missed badly. 30 of 44 got a value. The 16 that release under three times their relaxation energy were off by a median factor of 10, and by up to 10⁵. The other 14 were off by a median factor of about 6,000, and by up to 10¹⁰ or more, nearly all too low, as were all 7 at attractive centres.", "barriers": "Missed. The cross-sections' own had a value for only 11, which missed by 0.02 eV on average, or as much as their size. Of the 16 classical barriers on the curves, 8 were under 0.1 eV, and the rest were 0.12 to 2.3 eV. So a high barrier or a small cross-section here doesn't show that the real capture is slow."}, "known_error": "A random sample, of 69 levels of 25 defects, was repeated in HSE06 in a cell about twice as large, at one k-point. In gaps over 2 eV the levels moved by 0.3% of the gap on average, the relaxation energies by 1.5% of their mean and the barriers by 5% of theirs. In narrower gaps those were 1.3%, 7% and 27%, the last mostly in a few cases. Cross-sections typically moved under twofold, but at worst by over 10⁵ (in Ge). By the later, fuller set of those repeats, about one in nine distances between the minima, and one in seven Huang–Rhys factors, moved by 10% or more. Searching 26 crossings in all coordinates changed their barriers by about 20% of their mean, and lowered 5 by over 0.1 eV. In a small cell, VASP's HSE06 repeated 172 sums of the two relaxation energies to 0.3% of their mean in the wider gaps, and to 0.5% in the narrower. In one more it ended in another electronic state, and was 55% higher. A barrier that rests on an extended curve is rough. Searching 47 defects again, with three times the random moves, found a state that was over 0.1 eV lower at 5 of their 154 stable charges (3%), all in oxides.", "definitions": "Q is the mass-weighted distance along the straight line from the higher charge's minimum (x = 0) to the lower's (x = 1). A charge's relaxation energy is its energy at the other's structure above its own minimum. Its phonon energy is from the cell's curvature along Q about that minimum, and its Huang–Rhys factor counts the phonons in its relaxation. A barrier on the curves is the least classical energy at which the two states meet, with the carrier at its band's edge. Tunnelling or a crossing off the line can make a real activation energy far lower, and a repulsive centre's field adds to it. Marcus's is (released − λ)²/4λ, for the mean relaxation energy λ, where the two are within twofold. A capture is inverted if it releases more than the final charge's relaxation energy. Light's energies are vertical ones, between the level and that band's edge. They're given where they lie in the gap and both charges keep the carrier on the defect, and don't show that it glows. A width is at half height, for a Gaussian. It takes one vibration along the line for all those in the cell, and so is narrower than they would give wherever soft and stiff ones both take part. A cross-section is for direct capture by many phonons alone, into one final structure, and is the coefficient over √(3kT/m), with the density-of-states mass. It leaves out capture through excited or hydrogen-like states, other vibrations, Auger capture and light, so a real one can be far larger. The carrier is taken to be in its band, though many oxides trap holes by themselves. A host's atom between the sites, with an empty site beside it, has sometimes just swung aside by about 1 Å, with its bonds whole. A small v is a vacancy.", "notes_with_values_in_HSE06_unless_they_name_another_method": ["In this host HSE06 traps a hole with no defect, about 0.24 eV from its band's edge. So a defect binds one only by as much as its level is deeper than that.", "Some of these results are doubtful; see the notes after them."], "band_gap_eV": {"HSE06": 4.21, "DD-r²SCAN": 5.54, "HISS": 5.39, "r²SCAN": 3.02}, "level_above_valence_band_eV": {"HSE06": 3.69, "DD-r²SCAN": 4.3, "HISS": 4.36, "r²SCAN": 2.7}, "distance_between_the_minima_u½Å": {"HSE06": 3.31, "DD-r²SCAN": 3.55, "HISS": 3.6, "r²SCAN": 3.25}, "longest_move_of_an_atom_Å": {"HSE06": 0.47, "DD-r²SCAN": 0.47, "HISS": 0.48, "r²SCAN": 0.47}, "part_of_each_relaxation_energy_from_ions_beyond_the_cell_eV": 0.3, "states": [{"charge": 1, "net_spin_μB": 0, "structure_in_HSE06": "One As lies 0.47 Å from a 3-fold site of O, with 1 O at 1.91 Å and 3 Ga at 2.29 to 2.30 Å.", "relaxation_energy_eV": {"HSE06": 1.76, "DD-r²SCAN": 1.89, "HISS": 1.96, "r²SCAN": 1.57}, "phonon_energy_meV": {"HSE06": 50, "DD-r²SCAN": 50, "HISS": 51, "r²SCAN": 48}, "Huang_Rhys_factor": {"HSE06": 33.0, "DD-r²SCAN": 35.0, "HISS": 36.0, "r²SCAN": 30.0}}, {"charge": 0, "net_spin_μB": 1, "structure_in_HSE06": "One As lies on a 3-fold site of O, with 3 Ga at 2.25 Å and 3 O at 2.57 to 2.87 Å.", "relaxation_is_a_rough_one_from_an_extended_curve_in": "HSE06, DD-r²SCAN, HISS and r²SCAN", "relaxation_energy_eV": {"HSE06": 1.6, "DD-r²SCAN": 1.86, "HISS": 1.93, "r²SCAN": 1.44}, "phonon_energy_meV": {"HSE06": 31, "DD-r²SCAN": 31, "HISS": 31, "r²SCAN": 30}, "Huang_Rhys_factor": {"HSE06": 46.0, "DD-r²SCAN": 54.0, "HISS": 56.0, "r²SCAN": 41.0}}], "electron_capture": {"reaction": "As_O(+1) + e⁻ → As_O(0)", "centre": "attractive", "energy_released_eV": {"HSE06": 0.52, "DD-r²SCAN": 1.24, "HISS": 1.03, "r²SCAN": 0.32}, "barrier_rests_on_an_extended_curve_in": "HSE06, DD-r²SCAN, HISS and r²SCAN", "barrier_on_the_curves_eV": {"DD-r²SCAN": 0.08}, "Marcus's_barrier_eV": {"HSE06": 0.2, "DD-r²SCAN": 0.05, "HISS": 0.11, "r²SCAN": 0.23}, "absorbed_light_that_frees_the_carrier_eV": {"HSE06": 2.28, "DD-r²SCAN": 3.13, "HISS": 2.99, "r²SCAN": 1.9}, "doubts_on_the_cross_section": "An attractive centre often captures much faster through its hydrogen-like states.", "direct_multiphonon_cross_section_at_300_K_cm²": {"HSE06": 3.1e-19, "DD-r²SCAN": 2.1e-16, "HISS": 1.5e-17, "r²SCAN": 6.1e-20}, "its_range_among_the_hybrids_in_decades": 2.8, "in_HSE06": {"coupling_eV_per_u½Å": 0.0051, "coupling_taken_at": "As_O(0)", "Sommerfeld_factor_at_300_K": 7.7, "coefficient_at_300_K_cm³_per_s": 7e-12, "cross_section_cm²": {"150 K": 7.2e-21, "450 K": 2.1e-18}, "its_activation_energy_near_300_K_eV": 0.14}}, "hole_capture": {"reaction": "As_O(0) + h⁺ → As_O(+1)", "centre": "neutral", "energy_released_eV": {"HSE06": 3.69, "DD-r²SCAN": 4.3, "HISS": 4.36, "r²SCAN": 2.7}, "Marcus's_barrier_eV": {"HSE06": 0.6, "DD-r²SCAN": 0.78, "HISS": 0.75, "r²SCAN": 0.23}, "emitted_light_eV": {"HSE06": 1.93, "DD-r²SCAN": 2.41, "HISS": 2.4, "r²SCAN": 1.13}, "its_width_at_0_K_eV": {"HSE06": 0.53, "DD-r²SCAN": 0.53, "HISS": 0.54, "r²SCAN": 0.5}, "direct_multiphonon_cross_section_at_300_K_cm²": {"HSE06": "under 1e-24", "DD-r²SCAN": "under 1e-24", "HISS": "under 1e-24", "r²SCAN": 2.7e-20}, "in_HSE06": {"coupling_eV_per_u½Å": 0.0071, "coupling_taken_at": "As_O(0)", "Sommerfeld_factor_at_300_K": 1.0}}, "agreement_between_methods": {"the_level_lies": {"in the gap's upper half": "HSE06, DD-r²SCAN, HISS and r²SCAN"}, "the_lower_barrier_on_the_curves_is": {"the electron's": "HSE06, DD-r²SCAN, HISS and r²SCAN"}, "the_electron's_capture_is": {"not inverted": "HSE06, DD-r²SCAN, HISS and r²SCAN"}, "the_hole's_capture_is": {"inverted": "HSE06, DD-r²SCAN, HISS and r²SCAN"}, "range_of_λ_among_the_hybrids_as_percent_of_its_mean": 14}, "atoms_in_HSE06": {"orbital_that_takes_the_carrier": "By Löwdin's projections at x = 0.5 and one k-point, which can make like atoms differ, it has 55% on As1 (mostly p) and 16% on O1 (mostly p), and 2% on the half of the atoms that is furthest from the defect.", "bonds_and_near_distances_that_change_most_Å_from_+1_to_0": ["O1–As1 1.907 → 2.567", "Ga6–O1 2.267 → 1.984", "Ga5–O1 1.962 → 1.868", "Ga4–O1 1.961 → 1.868", "Ga6–O3 1.927 → 1.986", "O2–Ga6 2.080 → 2.125"], "columns": "atom | place at x = 0, in Å from the defect's middle | move to x = 1, in Å | moments at x = 0 and 1, in μB | Bader charges likewise", "nearest_atoms": ["As1 | 0.00 0.00 0.00 | 0.05 0.00 -0.20 | 0.00 0.57 | -0.04 -0.55", "O1 | -0.43 0.00 1.86 | -0.20 0.00 0.42 | 0.00 0.13 | -1.29 -1.32", "Ga1 | -1.24 1.76 -0.79 | 0.02 -0.01 -0.01 | 0.00 0.03 | 1.74 1.71", "Ga3 | 2.26 0.00 -0.39 | 0.02 0.00 -0.06 | 0.00 0.03 | 1.80 1.76", "O2 | -2.50 1.58 0.58 | 0.02 0.02 0.00 | 0.00 0.00 | -1.34 -1.34", "Ga4 | 0.45 -1.61 2.56 | -0.07 0.06 0.00 | 0.00 0.01 | 1.97 1.97", "Ga5 | 0.44 1.61 2.56 | -0.07 -0.06 -0.01 | 0.00 0.01 | 1.97 1.97", "Ga6 | -2.69 0.01 1.93 | 0.10 0.00 0.05 | 0.00 0.01 | 2.03 2.04", "O3 | -4.51 0.01 1.28 | 0.06 0.00 0.00 | 0.00 0.00 | -1.35 -1.35"]}, "curves_in_HSE06": {"columns": "x | Q in u½Å | the cell's energy in eV above its own minimum, of As_O(+1) | of As_O(0). Brackets mark a point that the curve leaves out, as one charge's electrons are changing their state there or before it, and a dash one that wasn't obtained.", "points": ["-0.63 | -2.10 | 2.677 | (3.566)", "-0.51 | -1.69 | 1.462 | (2.353)", "-0.37 | -1.22 | 0.640 | (1.530)", "-0.25 | -0.83 | 0.258 | (1.145)", "0.00 | 0.00 | 0.000 | (0.852)", "0.25 | 0.83 | 0.157 | (0.697)", "0.50 | 1.66 | 0.512 | 0.328", "0.75 | 2.48 | 0.962 | 0.080", "1.00 | 3.31 | 1.466 | 0.000", "1.33 | 4.40 | 2.188 | 0.131", "1.70 | 5.64 | 3.127 | 0.599", "2.46 | 8.13 | 5.647 | 2.605"]}, "host_crystal": {"primitive_cell_Å": ["0.0000 3.0398 0.0000", "-1.3888 0.0000 5.6410", "6.1283 -1.5199 0.0022"], "supercell_matrix": [[-2, -2, -1], [-4, 1, 0], [1, -1, -2]], "nearest_image_Å": 12.6, "means_over_directions_in_r²SCAN": {"optical_permittivity": 3.78, "static_permittivity": 11.0, "mean_longitudinal_optical_phonon_meV": 80}, "masses_of_one_band_and_valley_in_HSE06": {"electron": {"density_of_states": 0.27, "harmonic_mean": 0.27}, "hole": {"density_of_states": 3.7, "harmonic_mean": 3.6}}}, "notes_on_the_results": {"notes_with_values_in_HSE06_unless_they_name_another_method": ["This As_O(0) lies 0.50 eV above the lowest that was found at that charge, which lies on site 1 of O's 3 kinds (3 Ga at a mean 1.91 Å in the crystal). The level between the two charges' lowest states, which needs a change of site, is at 3.20 eV from the valence band's edge.", "As_O(0) is never the lowest charge (a negative U), by at least 0.15 eV: +1 and -1 are equal at 3.05 eV from the valence band's edge, though their lowest states and its own aren't all on one kind of site."]}, "run_times": ["HSE06 relaxation and search for lower electronic states in our DFT code, 4 runs (170 atoms): 19 to 31 s each on one H200.", "HSE06 in our DFT code: both charges' relaxations, the points of both curves, and the searches for lower electronic states (170 atoms): 162 s on one H200.", "HSE06 relaxation of the perfect supercell, and band edges in the primitive cell, in our DFT code (170 atoms): 19 s on one H200.", "HSE06 electron–phonon couplings with the band edges in our DFT code (170 atoms): 107 s on one H200.", "DD-r²SCAN in our DFT code: both charges' relaxations, the points of both curves, and the searches for lower electronic states (170 atoms): 219 s on one H200.", "DD-r²SCAN relaxation of the perfect supercell, and band edges in the primitive cell, in our DFT code (170 atoms): 17 s on one H200.", "HISS in our DFT code: both charges' relaxations, the points of both curves, and the searches for lower electronic states (170 atoms): 214 s on one H200.", "HISS relaxation of the perfect supercell, and band edges in the primitive cell, in our DFT code (170 atoms): 51 s on one H200.", "r²SCAN in our DFT code: both charges' relaxations, the points of both curves, and the searches for lower electronic states (170 atoms): 780 s on 32 vCPUs (Intel Xeon).", "r²SCAN relaxation of the perfect supercell, and band edges in the primitive cell, in our DFT code (170 atoms): 20 s on 32 vCPUs (AMD EPYC)."]}